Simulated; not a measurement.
{"what": "The least recoil energy that knocks Hf off a surface, as in sputtering and in the ion step of plasma atomic layer etching", "surface": "bare amorphous HfO₂, then modified (O replaced by 2 Cl: 3 in the cell, or 2.5 per nm²)", "kick": "It's given to the Hf atom, along the outward normal.", "series": "Other records change the material, its ending, the modifier, its coverage, the kicked atoms or the angle.", "method": "Born–Oppenheimer molecular dynamics in plane-wave PAW DFT, with r²SCAN in VASP, a cutoff of 400 eV and no dipole correction. It has Γ alone, Gaussian smearing of 0.08 eV, whose free energy it follows, and the PAW files Cl, H, Hf_pv and O.", "search": "The kicked atoms are given one common velocity, and the rest start still, at 0 K. Velocity Verlet moves them on VASP's forces, with no thermostat and a time step that keeps each move under about 0.1 Å. As bonds stretch, the electrons are solved again from spin-polarised starts, and a lower state is taken. A trial near the threshold then goes back to about where that state became the lower. The energy that it still gains is added to the outward motion of the kicked atoms and their ligands. A trial ends once the leading atom has turned back, or has come clear, with whatever it carries, by 2.5 Å more than the covalent radii's sum and at least 4 Å, or by 0.8 Å less once it's over the whole slab and pulled by under 0.2 eV/Å. One that does neither in 1.6 ps or 700 steps, or that nears the slab's next image, counts as not leaving. One that is clear counts as leaving if it has energy to spare. That is its kinetic energy along the normal, less the binding that remains and the numerical drift of the total energy, of which a hot molecule, or one with atoms that weren't kicked, is charged only its rise's share. The binding comes from the slab and the fragment calculated apart, each neutral and as it stands. Kicks are tried until one that takes it off and one that doesn't lie within 6%. That assumes that a stronger kick never does less, which can fail where the atom runs into others or can take them with it. Where that seemed likely, a weaker kick was tried too.", "limits": "This is one site and one direction, and counts only the first flight. What leaves is taken to be neutral, and the electrons stay in their lowest state that was found. Their total spin is free to change, which a real flight may be too quick for, and would then cost more. There are no vibrations, which would spread the threshold, and no spin–orbit coupling, which would lower it for a heavy open-shell atom. It isn't the ion energy at which sputtering begins, since an ion passes on only part of its energy, and that has to be turned outwards.", "check_against_measurements": "Three thresholds in r²SCAN were checked against electron-beam damage. A threshold's largest part is the energy to free an atom, which was checked by 24 elements' cohesive energies, without zero-point or spin–orbit terms. In r²SCAN those are a mean of 0.36 eV (6%) off, and the differences between elements 0.51 eV (25%), of which 94% have the right sign. The three thresholds meet the marks that were set beforehand, and those differences miss theirs, of 20%. Neither check has a surface of this sort, so it's unchecked.", "slab": "Hf₂₈Cl₆H₆O₅₆, over 119 Å². The slab was cut from a glass that the learned potential PET-MAD-S 1.6 quenched from the melt, and that r²SCAN+rVV10 relaxed to zero stress. Its lower part is held, and carries three split water molecules. That potential placed the water, and annealed the slab, and r²SCAN+rVV10 then chose among several forms. Of the surface before its modification: This is one patch of 1.2 nm² of one glass, whose sites differ from each other and from other patches'. The modified layer is the lowest, in r²SCAN+rVV10 in our DFT code, of those that learned potentials proposed after 6,334 trial structures. A plasma leaves a layer that is less ordered, and often thicker. Its lattice is r²SCAN+rVV10's, from our DFT code. Its free atoms were relaxed in r²SCAN in VASP, to a largest force of 0.03 eV/Å.", "threshold_in_r²SCAN": {"eV": 15.5, "between_eV": [15.29, 15.79], "found": "as the middle of those two kicks, to within 1.6%", "the_Hf_leaves_just_above_it_as": "HfCl₄"}, "the_kicked_atoms": {"about": "In r²SCAN, before the kick. Bonds are judged by distance, up to 1.25 times the covalent radii's sum, but none is counted between a compound's cations, and only one for an H on a non-metal. Bader's charges scatter by about 0.1 e between like atoms.", "kicked_mass_Da": 178.5, "depth_of_the_Hf_under_the_highest_atom_Å": 3.63, "bonds_to_the_rest_Å": {"Hf–O": [1.96, 1.97, 2.01], "Hf–Cl": [2.6, 2.6, 2.87, 2.87]}, "in_the_way": "Going straight, a kicked Hf would pass 2.23 Å from Cl 92. They're 2.60 Å apart at rest, and their covalent radii sum to 2.77. That atom is carried off too.", "Bader_charges_e": {"the_kicked_Hf": 2.52, "mean_of_the_atoms_that_hold_it": {"Cl": -0.68, "O": -1.27}}, "the_slab's_gap_on_these_k_points_eV": 4.4}, "frozen_removal_energy": {"about": "The energy to take the kicked atoms far away with every atom frozen, theirs and the slab's, as single points on the r²SCAN structure. The slab and the free atoms are each neutral, and each the lowest that a few starting spins led to. The other methods start from r²SCAN's electronic states, and only rVV10 has long-range dispersion. Nothing relaxes, so it's more than a desorption energy.", "eV": {"r²SCAN": 22.78, "r²SCAN+rVV10": 23.09, "PBEsol": 22.71, "RPBE": 20.45, "HSE06": 22.99}, "the_methods": "agree that it costs energy", "spread_eV": 2.64, "spread_%_of_r²SCAN's": 11.6, "moments_in_r²SCAN_μB": {"free Hf": 2, "the slab that is left": 4.0}}, "trials_in_r²SCAN": [{"kick_eV": 13.46, "outcome": "the Hf turned back", "after_fs": 337, "steps_calculated": 115, "highest_rise_Å": 3.34, "drift_of_the_total_energy_%_of_the_kick": 4.0}, {"kick_eV": 15.29, "outcome": "the Hf turned back", "after_fs": 663, "steps_calculated": 225, "highest_rise_Å": 4.24, "drift_of_the_total_energy_%_of_the_kick": 6.3}, {"kick_eV": 15.79, "outcome": "HfCl₄ leaves", "after_fs": 545, "steps_calculated": 186, "highest_rise_Å": 6.91, "binding_that_remains_eV": 0.2, "spare_eV": 0.98, "drift_of_the_total_energy_%_of_the_kick": 5.4}, {"kick_eV": 16.3, "outcome": "HfCl₄ leaves", "after_fs": 444, "steps_calculated": 155, "highest_rise_Å": 7.01, "binding_that_remains_eV": 0.03, "spare_eV": 2.39, "drift_of_the_total_energy_%_of_the_kick": 4.3}, {"kick_eV": 17.38, "outcome": "HfCl₄ leaves", "after_fs": 368, "steps_calculated": 130, "highest_rise_Å": 6.66, "kinetic_energy_along_the_normal_eV": 3.45, "binding_that_remains_eV": 0.03, "spare_eV": 3.13, "drift_of_the_total_energy_%_of_the_kick": 2.9}, {"kick_eV": 22.43, "outcome": "HfCl₄ leaves", "after_fs": 298, "steps_calculated": 125, "highest_rise_Å": 6.83, "kinetic_energy_along_the_normal_eV": 6.2, "binding_that_remains_eV": 0.02, "spare_eV": 5.99, "gained_by_changes_of_spin_state_eV": 0.02, "drift_of_the_total_energy_%_of_the_kick": 1.3}, {"kick_eV": 32.19, "outcome": "HfCl₄ leaves", "after_fs": 255, "steps_calculated": 137, "highest_rise_Å": 7.5, "kinetic_energy_along_the_normal_eV": 10.71, "binding_that_remains_eV": 0.11, "spare_eV": 10.42, "gained_by_changes_of_spin_state_eV": 0.03, "drift_of_the_total_energy_%_of_the_kick": 0.9}], "the_slowest_flight_that_left": {"about": "In r²SCAN, after the kick of 15.79 eV. The rise, the kinetic energy and the pull are along the normal, for the centre of mass of the kicked atoms with any ligands that hung on them, less any that have broken away. Their moment is that within the PAW spheres, which hold only part of it.", "columns": ["fs", "rise_Å", "kinetic_energy_eV", "the_cell's_potential_energy_eV", "pull_back_eV_per_Å", "moment_μB"], "rows": [[14.24, 0.57, 13.15, 2.4, 7.63, 0.0], [26.94, 1.01, 9.44, 5.33, 8.53, 0.0], [44.69, 1.51, 5.67, 7.9, 6.26, 0.0], [68.69, 2.02, 3.09, 9.86, 4.01, 0.0], [101.68, 2.53, 1.6, 10.73, 1.74, 0.0], [143.27, 3.01, 0.88, 10.09, 1.4, 0.0], [199.55, 3.53, 0.87, 9.73, -0.42, 0.0], [244.27, 4.02, 1.6, 10.94, -1.85, 0.0], [280.27, 4.53, 1.79, 10.42, 1.29, 0.0], [319.27, 5.04, 1.56, 11.12, 0.19, 0.0], [361.27, 5.51, 0.63, 10.4, 3.4, 0.0], [442.74, 6.02, 0.44, 10.51, -0.51, 0.0], [508.73, 6.51, 0.67, 10.59, -2.52, 0.0]], "hardest_pull_eV_per_Å": 8.64, "at_a_rise_of_Å": 0.92, "as_HfCl₄_comes_clear": {"angle_from_the_normal_deg": 1, "kinetic_energy_of_its_sideways_motion_eV": 0.0, "kinetic_energy_of_its_rotation_and_vibration_eV": 2.07, "kinetic_energy_of_the_slab_eV": 3.0, "largest_move_of_an_atom_of_the_slab_Å": 1.64}}, "least_energy_of_a_particle_that_could_give_the_kick": {"about": "By the kinematics of one elastic head-on collision, from the r²SCAN threshold. They hold only for one direct hit from behind the atom, as by an electron that has crossed a thin foil, and aren't thresholds for a plasma's ions.", "an_ion_eV": {"He": 181.0, "Ne": 42.6, "Ar": 26.0, "Kr": 17.9, "Xe": 15.9}, "an_electron_keV": 735.0}, "tests_of_the_method": {"The frozen removal energy in r²SCAN on a shifted 2×2 mesh": {"eV": 22.79, "difference_eV": 0.0, "difference_%": 0.0}}, "structure": {"about": "In Å, with atoms counted from 0.", "cell": [[11.045, 0.0, 0.0], [-0.301, 10.819, 0.0], [0.0, 0.0, 27.5]], "symbols": ["O", "O", "O", "Hf", "Hf", "O", "O", "O", "Hf", "O", "Hf", "Hf", "O", "O", "O", "O", "O", "Hf", "O", "Hf", "Hf", "O", "O", "O", "O", "O", "O", "Hf", "O", "O", "Hf", "O", "Hf", "Hf", "O", "Hf", "O", "O", "O", "Hf", "O", "H", "H", "O", "H", "H", "O", "H", "H", "O", "Hf", "O", "O", "O", "O", "O", "Hf", "Hf", "O", "O", "Hf", "O", "O", "Hf", "O", "O", "O", "O", "Hf", "O", "Hf", "O", "Hf", "O", "O", "O", "O", "Hf", "O", "Hf", "Hf", "Hf", "O", "O", "O", "Hf", "O", "O", "O", "Hf", "Cl", "Cl", "Cl", "Cl", "Cl", "Cl"], "positions": [[4.261, 1.958, 4.916], [9.528, 8.735, 4.066], [10.165, 4.413, 4.75], [1.026, 4.792, 4.981], [-0.088, 9.996, 4.558], [4.146, 7.474, 2.655], [6.901, 8.256, 4.61], [1.971, 3.436, 3.627], [3.057, 7.979, 4.209], [5.046, 4.194, 6.951], [2.333, 1.742, 4.914], [5.618, 2.347, 6.356], [9.872, 0.572, 5.287], [7.57, 2.533, 5.751], [1.544, 9.102, 3.87], [0.983, 5.385, 6.872], [2.018, 6.307, 4.3], [8.725, 8.243, 5.782], [9.403, 6.454, 6.39], [8.717, 4.309, 6.109], [5.617, 9.168, 6.042], [10.53, 9.066, 6.431], [4.279, 2.08, 8.061], [5.564, 0.263, 6.567], [1.72, 0.124, 5.932], [3.958, 7.954, 6.117], [6.887, 7.56, 6.973], [8.797, 1.012, 6.78], [7.66, 9.826, 6.836], [9.74, 2.813, 7.216], [-0.152, 6.857, 7.828], [7.726, 4.499, 7.956], [0.732, 10.249, 7.7], [0.517, 3.438, 7.92], [1.548, 3.061, 6.13], [6.206, 5.764, 7.69], [1.466, 8.172, 7.661], [6.846, 1.814, 8.203], [5.192, 9.052, 8.168], [3.387, 7.977, 8.179], [6.962, 5.309, 5.578], [6.879, 6.044, 4.958], [6.892, 8.544, 3.691], [1.034, 0.885, 3.479], [0.503, 1.544, 3.021], [2.618, 3.776, 3.006], [4.565, 9.685, 4.312], [4.377, 10.627, 4.22], [3.936, 6.808, 2.0], [4.178, 6.138, 8.349], [4.053, 3.956, 8.797], [9.394, 8.098, 8.802], [9.953, 0.204, 8.259], [10.3, 5.044, 8.606], [5.79, 4.341, 9.604], [2.779, 10.182, 8.567], [5.173, 0.317, 8.661], [7.379, 8.692, 8.728], [0.984, 1.505, 8.35], [3.826, 2.846, 10.693], [7.406, 3.167, 9.592], [-0.048, 3.158, 10.212], [0.396, 6.857, 9.919], [4.519, 5.417, 13.157], [6.763, 6.865, 9.402], [0.417, 9.927, 9.705], [4.382, 0.145, 10.576], [6.694, 10.431, 9.486], [10.758, 1.082, 9.986], [8.285, 4.731, 10.778], [10.275, 5.146, 10.585], [8.827, 1.775, 10.324], [2.199, 10.058, 10.719], [2.075, 4.082, 9.204], [6.417, 1.771, 10.886], [7.862, 8.683, 10.886], [2.97, 8.107, 10.237], [10.139, 8.592, 10.751], [6.04, 6.405, 12.515], [7.474, 6.611, 11.226], [7.582, 10.988, 11.13], [4.736, 1.605, 11.906], [1.55, 1.245, 11.054], [9.567, 10.507, 11.31], [0.836, 5.022, 11.786], [1.884, 3.316, 11.111], [9.488, 6.822, 11.608], [3.368, 5.404, 11.518], [0.912, 8.636, 11.788], [1.907, 6.834, 11.408], [2.853, 3.093, 13.486], [2.815, 7.24, 13.704], [6.047, 3.408, 13.243], [6.386, 10.801, 13.245], [3.309, -0.174, 13.142], [4.703, 5.418, 15.538]], "held_atoms": [0, 1, 2, 3, 4, 5, 6, 7, 8, 9, 10, 11, 12, 13, 14, 15, 16, 17, 18, 19, 20, 21, 22, 23, 24, 25, 26, 27, 28, 29, 30, 31, 32, 33, 34, 35, 36, 37, 38, 39, 40, 41, 42, 43, 44, 45, 46, 47, 48], "kicked_atoms": [81], "direction_of_the_kick": [0, 0, 1], "moves_of_over_0.2_Å_by_the_end_of_the_trial_at_15.79_eV": {"O 54": [-0.22, -0.11, 0.22], "O 59": [-0.24, 0.69, 1.11], "Hf 60": [-0.17, -0.01, 0.11], "Hf 63": [-0.13, -0.08, -0.55], "Hf 72": [0.03, 0.15, -0.2], "O 74": [0.24, 0.19, 0.28], "O 76": [-0.18, 0.11, -0.07], "Hf 77": [-0.05, 0.2, 0.06], "O 78": [0.15, -0.48, -0.2], "Hf 80": [-0.08, 0.24, -0.01], "Hf 81": [-0.28, 0.52, 6.91], "O 83": [-0.07, 0.1, 0.21], "O 87": [0.19, 0.65, -0.45], "Cl 90": [2.18, 0.13, 7.25], "Cl 91": [0.18, -0.07, 0.05], "Cl 92": [0.5, -1.87, 4.58], "Cl 93": [-2.11, 0.26, 7.0], "Cl 94": [-1.38, 2.04, 5.03], "Cl 95": [-0.38, -1.38, -0.8]}}, "run_times": ["r²SCAN relaxation in VASP (96 atoms): 1,011 s on 16 vCPUs (Intel Xeon).", "single point in VASP (r²SCAN), 9 runs (91 to 96 atoms): 152 to 2,130 s each on 16 vCPUs (AMD EPYC, Intel Xeon).", "single points of a free atom or molecule in VASP, in several spin states (r²SCAN), 6 runs (1 to 5 atoms): 123 to 712 s each on 16 vCPUs (AMD EPYC, Intel Xeon).", "a leg of a r²SCAN trajectory in VASP, 33 runs (96 atoms): 838 to 10,662 s each on 16 vCPUs (AMD EPYC, Intel Xeon).", "single points in VASP (r²SCAN, r²SCAN+rVV10, PBEsol, RPBE), 2 runs (95 to 96 atoms): 348 to 1,004 s each on 16 vCPUs (AMD EPYC).", "single points of a free atom or molecule in VASP, in several spin states (r²SCAN, r²SCAN+rVV10, PBEsol, RPBE) (1 atoms): 642 s on 16 vCPUs (AMD EPYC).", "r²SCAN single point in VASP, with Bader's charges by critic2 (96 atoms): 220 s on 16 vCPUs (AMD EPYC).", "single points in VASP (r²SCAN, HSE06), 2 runs (95 to 96 atoms): 818 to 2,593 s each on 16 vCPUs (AMD EPYC).", "single points of a free atom or molecule in VASP, in several spin states (r²SCAN, HSE06) (1 atoms): 798 s on 16 vCPUs (Intel Xeon)."]}